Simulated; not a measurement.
{"formula": "Sr2YRuO6", "space_group": "P2_1/c", "property": "dielectric response", "method": {"name": "r²SCAN finite displacements for the vibrations and the Born charges, by forces and Berry phases, and HSE06 perturbation theory for the electronic permittivity, at 0 K, in its magnetic order", "program": "dft", "known_error": "In our tests of this method on magnetic insulators in which HSE06 gave a value, most of them with a U, the electronic permittivity was typically 5% from the measured one (12 crystals, whose mean errors reached 10%), and the static one typically 7% (15, many measured at room temperature, whose mean errors reached 21%), but no tested crystal had a moment on a 4d or 5d metal."}, "notes": ["Perturbation theory here doesn't take r²SCAN with spin, so the electronic permittivity is HSE06's, on the same structure.", "The indices and the reflectance, at normal incidence, hold well below the gap and above the vibrations, and the polarisability is by Clausius and Mossotti's relation. A single permittivity is a mean over directions, and the single index and the reflectance follow from the mean electronic permittivity. The principal indices are listed lowest first, and the birefringence is their spread.", "Tensors have x along a and y in the plane of a and b, and a Born tensor is that of the atom at its site's listed position, with a row for each direction of the field. An element's sites are numbered in the structure's order.", "The listed frequencies are harmonic, at Γ and transverse, with each degenerate set given once. Stability away from Γ wasn't calculated.", "The remaining notes are on the crystal's structure and ground state.", "r²SCAN can choose the wrong magnetic order, or give one to a crystal that really has none."], "caution": "Some of these results are doubtful; see the notes after them.", "structure": {"cell": {"a": 5.767, "b": 5.808, "c": 9.969, "beta": 124.98}, "sites": [["Sr", "4e", 0.2585, 0.0338, 0.7508], ["Y", "2a", 0, 0, 0], ["Ru", "2d", 0.5, 0, 0.5], ["O", "4e", 0.1944, 0.0176, 0.2667], ["O", "4e", 0.2694, 0.6999, 0.0375], ["O", "4e", 0.3425, 0.2302, 0.0394]], "relaxed_in": "r²SCAN", "starting_structure": "a calculated one from the Materials Project"}, "values": {"static_permittivity": 21.6, "electronic_permittivity": 4.77, "ionic_permittivity": 16.8, "refractive_index": 2.18, "principal_refractive_indices": [2.176, 2.183, 2.194], "birefringence": 0.017, "reflectance_below_the_gap": 0.138, "electronic_polarisability_Å3_per_formula_unit": 18.2, "static_permittivity_tensor": [[20.8, 0, -0.1], [0, 22.1, 0], [-0.1, 0, 22.0]], "electronic_permittivity_tensor": [[4.75, 0, -0.02], [0, 4.76, 0], [-0.02, 0, 4.8]], "born_charges_e": [{"site": "Sr", "mean": 2.48, "tensor": [[2.52, -0.14, -0.1], [-0.17, 2.48, 0.07], [0.06, 0.13, 2.45]]}, {"site": "Y", "mean": 5.18, "tensor": [[5.17, -0.49, 0.73], [0.41, 5.2, 0.03], [-0.6, 0.16, 5.17]]}, {"site": "Ru", "mean": 6.06, "tensor": [[6.06, -0.19, -0.28], [0.06, 6.07, -0.06], [0.13, -0.04, 6.05]]}, {"site": "O1", "mean": -2.69, "tensor": [[-1.82, -0.01, -0.41], [-0.08, -1.62, 0.12], [-0.31, 0.08, -4.64]]}, {"site": "O2", "mean": -2.7, "tensor": [[-3.39, 1.49, 0.14], [1.42, -3.01, -0.1], [0.26, -0.12, -1.71]]}, {"site": "O3", "mean": -2.71, "tensor": [[-2.92, -1.39, 0.14], [-1.51, -3.48, 0.26], [0.23, 0.3, -1.71]]}], "infrared_active_frequencies_cm-1": [89, 99, 107, 122, 129, 139, 143, 152, 154, 208, 224, 228, 233, 233, 235, 268, 270, 280, 289, 310, 336, 353, 363, 370, 387, 399, 434, 518, 522, 532, 532, 537, 553], "permittivity_that_each_adds": [0.03, 0.27, 0.25, 0.72, 0.3, 1.23, 0.77, 1.09, 0.45, 0.64, 0.13, 2.19, 1.88, 1.2, 0.17, 0.02, 0.05, 0.09, 0.05, 0.25, 0.01, 0.62, 0.69, 0.85, 0.06, 0.02, 0.01, 0.12, 0.96, 0.04, 0.89, 0.8, 0.0], "other_optical_frequencies_cm-1": [96, 110, 113, 129, 138, 142, 148, 153, 169, 217, 243, 261, 328, 353, 385, 393, 399, 425, 559, 560, 567, 690, 732, 758], "highest_polar_longitudinal_frequency_cm-1": 733}, "ground_state": {"method": "r²SCAN", "program": "dft", "energy_above_hull_meV_per_atom": 0, "magnetic_order": "antiferromagnetic"}, "notes_on_the_results": {"notes": ["Of the 16.8 that the ions add to the mean permittivity, 2.19 comes from the vibration at 228 cm⁻¹ (kinetic energy 60% Y and 32% O) and 1.88 from that at 233 cm⁻¹ (66% Y and 26% O). The lowest vibration that adds 0.1 or more is at 99 cm⁻¹ (68% Sr and 23% Y), and adds 0.27. The polar vibrations' mean frequency, weighted by what each adds and taken over inverse squares, is 196 cm⁻¹.", "The lowest optical vibration's kinetic energy is 69% Sr, 12% O and 11% Y, and the highest one's 100% O.", "Where the gap without exact exchange is narrow or closed, as it is here, HSE06's electronic permittivity can be far off.", "The structure's symmetry forbids piezoelectricity.", "For comparison, the crystal was relaxed again and calculated wholly in PBEsol, with a U of 3.5 eV on Ru. Its volume there is 1.7% smaller. That gives a mean electronic permittivity of 5.93 and a static one of 22.7, with the lowest vibration at 87 cm⁻¹. That relaxation, and any run in PBEsol with phonons or Berry phases, count in this record's times, but not in its values.", "The remaining notes are on the crystal's structure and ground state.", "Without a U, the gap in r²SCAN of a compound with moments on an open d shell can be several times too narrow.", "The ground state leaves out spin–orbit coupling, which is strong on Ru, and can change or remove the moments, and with them the order and any gap."]}, "run_times": {"this_property": ["r²SCAN finite-difference Γ-point phonons with their ground state (20 atoms, 90 k-points, spin-polarised): 31 min on 16 vCPUs (AMD EPYC).", "r²SCAN single point with Berry-phase polarisation, 31 runs (20 atoms, 245 k-points, spin-polarised): 2.4 to 4.2 min each on 16 vCPUs, summing to 1.8 h.", "HSE06 single point (20 atoms, 36 k-points, spin-polarised): 57 s on 16 vCPUs (AMD EPYC).", "HSE06 DFPT permittivity and Born charges with their ground state (20 atoms, 36 k-points, spin-polarised): 36 min on 32 vCPUs (AMD EPYC).", "PBEsol+U single point (20 atoms, 36 k-points, spin-polarised): 26 s on 4 vCPUs (Intel Xeon).", "PBEsol+U single point (20 atoms, 150 k-points, spin-polarised): 24 s on 16 vCPUs (AMD EPYC).", "PBEsol+U relaxation (20 atoms, 36 k-points, spin-polarised, 5 steps): 13 s on 16 vCPUs (AMD EPYC).", "PBEsol+U single point with band energies, 2 runs (20 atoms, 150 k-points, spin-polarised): 27 s (bands at 29 k-points) and 35 s (bands at 147 k-points) on 16 vCPUs (AMD EPYC).", "PBEsol+U DFPT Γ-point phonons, permittivity and Born charges with their ground state (20 atoms, 96 k-points, 384-point k-mesh for the field's response in a reduced basis, spin-polarised): 19 min on 32 vCPUs (AMD EPYC).", "Together these used 68 vCPU-hours."]}}